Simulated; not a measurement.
{"formula": "AgTa(AsO4)2", "space_group": "P-3m1", "property": "phonon spectrum", "method": {"name": "harmonic phonons by finite displacements in r²SCAN", "program": "Our DFT code for the forces and phonopy 4.13 for the interpolation, with our own scripts for the force constants and sums", "known_error": "In our tests of r²SCAN, 11 of 136 crystals with a measured structure had an imaginary mode, and in 7 crystals whose lowest mode was at 20i to 73i cm⁻¹, VASP's lay within 9 cm⁻¹ of it."}, "notes": ["The force constants are from frozen waves at 4 distinct wavevectors, on a superlattice that is at least 10 Å across.", "The LO–TO splitting is from Born charges and ε∞ found by perturbation theory in our DFT code with r²SCAN.", "The zone's boundary is listed only where a wave doubles the cell.", "The dispersion's lines are in the reciprocal axes of the conventional cell, and run from Γ up to the wave that doubles the primitive cell. A point with * is interpolated, which is least sure for the lowest branches, and can make a real mode imaginary. At ζ = 0 the longitudinal modes have their shift for that direction.", "A negative frequency is an imaginary one.", "The values leave out spin–orbit coupling.", "The remaining notes are on the crystal's structure and ground state.", "r²SCAN puts Cu's and Ag's filled d levels too high, so such a compound's gap is typically 0.8 to 1.5 eV too narrow, and can close.", "With spin–orbit coupling a gap in r²SCAN is usually too narrow, so it needn't be nearer the real one than the gap without."], "caution": "Some of these results are doubtful; see the notes after them.", "structure": {"cell": {"a": 5.405, "c": 6.601}, "sites": [["Ag", "1a", 0, 0, 0], ["Ta", "1b", 0, 0, 0.5], ["As", "2d", "1/3", "2/3", 0.2171], ["O", "2d", "1/3", "2/3", 0.971], ["O", "6i", 0.1675, 0.8325, 0.3228]], "relaxed_in": "r²SCAN", "starting_structure": "a calculated one from the Alexandria database"}, "values": {"has_imaginary_modes": true, "most_imaginary_frequency_cm-1": -87, "most_imaginary_at": "A", "highest_frequency_cm-1": 1056, "optical_frequencies_at_gamma_cm-1": [-58, -58, -29, -13, -13, 114, 114, 114, 166, 204, 204, 225, 230, 230, 268, 288, 288, 327, 346, 346, 376, 376, 378, 378, 429, 754, 754, 797, 797, 917, 942, 954, 1051], "frequencies_at_zone_boundary_cm-1": {"A": [-87, -87, -32, 36, 36, 39, 39, 66, 110, 152, 152, 167, 190, 190, 215, 236, 236, 279, 279, 290, 341, 341, 374, 374, 383, 383, 418, 430, 754, 754, 797, 797, 940, 961, 1012, 1056], "M": [-80, 11, 19, 40, 62, 104, 121, 138, 143, 145, 161, 203, 209, 220, 224, 242, 247, 259, 271, 291, 303, 322, 354, 379, 391, 400, 411, 419, 754, 791, 805, 932, 941, 948, 950, 1053], "L": [-57, 40, 40, 56, 62, 102, 104, 104, 150, 158, 178, 184, 188, 209, 221, 239, 253, 261, 272, 297, 313, 316, 368, 376, 380, 386, 410, 437, 754, 791, 805, 919, 940, 948, 950, 1048]}, "dispersion_cm-1": {"(ζ, 0, 0)": {"ζ = 0": [-58, -58, -29, -13, 0, 0, 0, 27, 114, 114, 142, 166, 204, 204, 225, 230, 268, 275, 288, 318, 327, 346, 346, 376, 378, 378, 402, 429, 754, 797, 797, 917, 942, 954, 959, 1051], "ζ = 1/4*": [-73, 8, 23, 32, 53, 78, 95, 98, 110, 129, 175, 192, 202, 205, 210, 232, 246, 271, 286, 298, 314, 342, 351, 359, 396, 398, 402, 427, 754, 793, 801, 923, 943, 952, 953, 1053], "ζ = 1/2": [-80, 11, 19, 40, 62, 104, 121, 138, 143, 145, 161, 203, 209, 220, 224, 242, 247, 259, 271, 291, 303, 322, 354, 379, 391, 400, 411, 419, 754, 791, 805, 932, 941, 948, 950, 1053]}, "(ζ, ζ, 0)": {"ζ = 0": [-58, -58, -29, -13, 0, 0, 0, 27, 114, 114, 142, 166, 204, 204, 225, 230, 268, 275, 288, 318, 327, 346, 346, 376, 378, 378, 402, 429, 754, 797, 797, 917, 942, 954, 959, 1051], "ζ = 1/3*": [-20, 17, 17, 97, 97, 99, 113, 113, 119, 190, 190, 192, 201, 201, 211, 225, 260, 272, 272, 284, 284, 345, 366, 366, 374, 407, 418, 418, 777, 777, 797, 937, 937, 949, 949, 1048], "ζ = 1/2": [-80, 11, 19, 40, 62, 104, 121, 138, 143, 145, 161, 203, 209, 220, 224, 242, 247, 259, 271, 291, 303, 322, 354, 379, 391, 400, 411, 419, 754, 791, 805, 932, 941, 948, 950, 1053]}, "(0, 0, ζ)": {"ζ = 0": [-58, -58, -29, -13, -13, 0, 0, 0, 114, 114, 121, 166, 204, 204, 225, 230, 230, 286, 288, 288, 346, 346, 376, 376, 378, 378, 418, 429, 754, 754, 797, 797, 942, 954, 1024, 1051], "ζ = 1/4*": [-78, -78, -31, 22, 22, 38, 38, 43, 117, 132, 132, 166, 198, 198, 220, 233, 233, 283, 283, 288, 344, 344, 374, 374, 382, 382, 418, 430, 754, 754, 797, 797, 941, 957, 1018, 1054], "ζ = 1/2": [-87, -87, -32, 36, 36, 39, 39, 66, 110, 152, 152, 167, 190, 190, 215, 236, 236, 279, 279, 290, 341, 341, 374, 374, 383, 383, 418, 430, 754, 754, 797, 797, 940, 961, 1012, 1056]}}, "density_of_states": {"bin_width_cm-1": 100, "percent_of_modes": [14, 18, 21, 15, 7, 0, 0, 7, 2, 10, 3], "percent_imaginary": 3.4}, "mean_frequency_cm-1": null, "zero_point_energy_meV_per_atom": null, "vibrational_entropy_J_per_K_mol_atoms": null, "isochoric_heat_capacity_J_per_K_mol_atoms": null}, "ground_state": {"method": "r²SCAN", "program": "our DFT code", "energy_above_hull_meV_per_atom": 75, "magnetic_order": "none"}, "notes_on_the_results": {"notes": ["There are imaginary modes at 4 of the 4 wavevectors that were calculated. The lowest calculated mode is 87i cm⁻¹ at A. It has 87% of its kinetic energy on O and 10% on Ag. O moves furthest. So the crystal would distort at 0 K, unless zero-point motion prevents it. Heat can make such a structure stable, which harmonic phonons can't show.", "The optical frequencies at Γ are without the shift of the longitudinal modes, which takes none above the highest.", "The sums over the modes don't count as values, since they need every mode to be real. With every imaginary mode, which is 3.4% of all, taken as a real one of the same size, the sums over the zone give a mean frequency of 368 cm⁻¹, a zero-point energy of 68.4 meV per atom, and at 298 K an entropy of 25.1 and a heat capacity of 18.8 J/(K·mol of atoms). The lowest gap in the spectrum runs from 441 to 754 cm⁻¹."]}, "run_times": {"this_property": ["Our DFT code, r²SCAN single point, 13 runs (12 atoms, 144 k-points): 16 to 50 s each on 4 vCPUs (Intel Xeon), summing to 8.8 min.", "Our DFT code, r²SCAN single point, 29 runs (24 atoms, 72 k-points): 12 to 51 s each on 16 vCPUs, summing to 12 min.", "Our DFT code, r²SCAN DFPT permittivity and Born charges with their ground state (12 atoms, 72 k-points, further k-points of its own for the field's response): 12 s on 16 vCPUs (AMD EPYC).", "phonopy, phonon spectrum and thermal properties from given force constants (12 atoms): 4 s on 4 vCPUs (AMD EPYC).", "phonopy, phonon density of states from given force constants (12 atoms): 3 s on 4 vCPUs (AMD EPYC).", "phonopy, phonon dispersion from given force constants (12 atoms): 2 s on 4 vCPUs (AMD EPYC).", "Together these used 3.9 vCPU-hours."]}}